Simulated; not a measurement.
{"material": "amorphous SiO₂/largely crystalline HfO₂ with an oxide layer of 50% Sr and 50% Zr, at 10.9×10¹⁴ cations/cm²", "family": "thinner and thicker dipole layers between amorphous silica and largely crystalline hafnia", "design": {"dopant": "Zr", "codopant": "Sr", "share": 50, "cations": 12}, "added_cations_1e14_per_cm2": {"Sr": 5.44, "Zr": 5.44}, "method": "Learned potentials made this structure. NEP89 quenched the two films, and PET-MAD relaxed them, and then, with every mass set to 25 u, melted the middle of the stack at 5000 K, held it at 3200 K for 4.5 ps, cooled it to 1400 K in 9 ps and then to 100 K, and relaxed it. r²SCAN at 500 eV (PAW, Γ point, dipole correction) then relaxed it for up to 12 steps, towards 0.12 eV/Å. Atoms tagged 0 stayed where the potentials put them, and those tagged 2 moved as one body. The undoped stacks' and crystalline oxides' values were calculated beforehand in the DFT code, with the same PAW files. A threshold shift is the vacuum step of a blank, which is the same stack with a layer of HfO₂, less this stack's. The blank's layer has as many cations as this one. What HSE06 adds to the blank is taken from a blank with eight. No cell was tested for whether bonds still join the silica to the hafnia.", "check_against_measurements": "At this dose the method failed its check. With La, Al and Y, mean shifts from the blank were 0.37 V off, where predicting no shift gives 0.29, though the three came out in the measured order. From the stack with no layer, which wasn't the check's zero, they were 0.20 V off. The measured values were interpolated or scaled from other doses, and the other elements and quantities are unchecked at this one. Measured with Sr alone, in other stacks: the most negative of five caps of unknown dose (Kirsch et al., Applied Physics Letters, 2008), whose shifts were 0.25 to 0.6 V in size (Sivasubramani et al., VLSI Symposium 2007). No measured shift was compared for Zr.", "limits": "There is no silicon channel, gate metal or fixed charge, and the layer was put at the interface by hand. The potentials have no explicit long-range electrostatics. PET-MAD's energies favour large dipoles more than r²SCAN's do, so it probably exaggerates differences between layers. The slab's free faces can set its gap. The melt's height is fixed by an assumed volume for each oxide, which the added thickness mostly repeats.", "note": "This is one small glass. Its step scatters from glass to glass by 0.6 to 1.2 V, depending on the layer, so only the mean of many is a prediction. A state's shares are as the DFT code divides it among the atoms, and another division would give other shares.", "zero_of_the_shifts": "The blank only adds HfO₂ to HfO₂, which should shift nothing, yet its vacuum step lies 0.41 ± 0.05 V from that of the stack with no layer, for an unknown cause. So the zero of these shifts is unsure by about that much, and those from the blank were mostly more negative than the measured ones.", "threshold_shift_of_all_cells_V": {"mean": -0.906, "standard_error": 0.074, "cells": 127, "mean_from_the_stack_with_no_layer": -0.501}, "r2SCAN": {"vacuum_step_hafnia_less_silica_eV": -1.89, "slab_gap_eV": 3.832, "highest_filled_state_shares": {"O": 0.96, "Si": 0.04, "Hf": 0.0, "Zr": 0.0, "Sr": 0.0}, "lowest_empty_state_shares": {"O": 0.4, "Si": 0.0, "Hf": 0.59, "Zr": 0.01, "Sr": 0.0}, "threshold_shift_V": 0.822, "largest_force_left_eV_per_angstrom": 0.093, "dopants": {"Sr": {"effective_coordination_number": 5.47, "oxygen_bond_angstrom": 2.54, "share_of_its_oxygens_on_Si": 0.42, "share_of_its_oxygens_on_Hf": 0.39}, "Zr": {"effective_coordination_number": 5.07, "oxygen_bond_angstrom": 2.054, "share_of_its_oxygens_on_Si": 0.32, "share_of_its_oxygens_on_Hf": 0.44}}, "Si_O_Si_bridges": 44, "oxygens_on_one_Si": 9, "O_O_bonds": 0}, "structure_from_the_learned_potentials": {"cell_angstrom": [10.5, 10.5, 31.0], "elements": "O O Si O Si O Si O O O O Si O Si O O Si O O O O O O Si O O O O Si O O O Si Si Si O O Si O O Si O Si O O Si Si O O Si O Si Si O Si Si O O O O O O O O O O O Si O O Si Si Hf O O Hf O Hf Hf O O O O O O Hf O Hf O O O O O Hf Hf O Hf Hf O O Hf Hf O O Hf Hf Hf O O Hf O Hf O O O O O O Hf Hf O O O Hf O Hf O O O O O O O O O O O O Hf O O O Hf Hf Zr O Sr O Sr O O O O O O O O Zr Sr O Zr O O Sr O O O Sr Sr O Zr Zr Zr O", "tags": "111000110001001010101111110011110111101001001100010100001011100110110101222222112212222211212222122111211211212111222212121211211121111121121121111111111111111111111111111111", "positions_angstrom": [[6.392, 2.85, 10.759], [2.813, 5.435, 10.624], [8.691, 6.064, 10.686], [10.055, 2.446, 9.279], [4.059, 4.326, 6.329], [10.076, 6.903, 8.12], [2.508, 6.981, 10.836], [7.736, 1.735, 12.677], [9.13, 8.247, 6.242], [6.52, 6.773, 8.084], [8.006, 0.011, 6.174], [4.537, 9.107, 10.908], [5.602, 4.932, 6.263], [1.937, 6.441, 6.021], [1.09, 7.418, 10.099], [5.473, 0.71, 6.911], [6.27, 5.271, 14.167], [7.048, 4.171, 8.315], [7.576, 6.266, 14.174], [9.766, 10.467, 8.027], [8.869, 0.467, 10.525], [5.905, 8.404, 10.403], [4.328, 0.128, 10.307], [3.275, 1.278, 9.817], [4.934, 4.818, 9.761], [9.34, 6.347, 12.205], [3.003, 5.303, 5.483], [2.064, 6.485, 7.646], [8.862, 0.69, 12.125], [6.618, 4.053, 13.152], [3.583, 2.81, 10.203], [5.018, 6.191, 13.832], [3.913, 1.186, 6.755], [9.153, 6.302, 13.85], [6.398, 4.24, 9.853], [4.381, 9.009, 12.486], [2.255, 7.158, 12.416], [9.46, 9.825, 6.537], [7.33, 5.215, 10.77], [7.665, 1.368, 8.368], [1.809, 9.397, 6.278], [8.214, 7.45, 9.935], [6.841, 5.403, 7.26], [6.835, 9.361, 8.287], [8.697, 9.798, 12.902], [0.288, 3.76, 9.907], [6.793, 7.977, 9.142], [0.389, 10.054, 5.753], [3.007, 0.001, 6.046], [3.701, 2.212, 14.019], [3.948, 2.685, 6.036], [3.319, 4.305, 9.436], [1.074, 7.456, 8.481], [0.328, 6.162, 5.716], [9.141, 1.09, 9.043], [9.542, 6.713, 6.594], [2.379, 2.03, 13.038], [3.537, 4.511, 7.809], [5.091, 2.009, 13.122], [1.621, 3.985, 9.101], [9.798, 5.039, 10.043], [3.166, 1.264, 8.201], [1.465, 8.93, 7.841], [0.724, 3.324, 11.473], [3.45, 8.114, 10.194], [2.218, 7.992, 5.516], [10.455, 1.058, 12.479], [6.404, 2.662, 12.364], [8.254, 5.712, 6.48], [1.864, 0.939, 10.657], [6.946, 0.243, 7.417], [1.263, 1.838, 11.879], [9.88, 8.842, 25.08], [2.876, 2.344, 23.511], [8.125, 4.748, 25.507], [8.129, 0.934, 23.992], [9.874, 2.346, 23.508], [4.627, 0.934, 23.995], [6.26, 2.375, 21.435], [6.301, 4.558, 15.656], [2.877, 7.592, 23.495], [1.128, 9.986, 25.512], [9.577, 1.659, 19.426], [8.131, 9.99, 25.513], [9.878, 5.065, 23.692], [6.379, 8.843, 25.084], [6.377, 10.319, 23.702], [1.13, 6.18, 23.975], [1.063, 1.18, 21.852], [2.886, 6.027, 19.842], [4.625, 9.99, 25.517], [8.654, 9.343, 20.981], [9.883, 7.592, 23.492], [2.879, 3.598, 25.093], [6.378, 3.601, 25.088], [8.126, 2.304, 25.464], [2.847, 2.098, 21.348], [9.876, 3.599, 25.09], [9.88, 10.319, 23.696], [4.381, 3.435, 21.099], [4.882, 5.183, 20.244], [9.983, 1.124, 17.259], [4.63, 2.302, 25.468], [9.673, 4.242, 20.626], [8.173, 5.558, 20.135], [1.128, 0.933, 23.99], [9.994, 2.353, 21.238], [1.123, 6.338, 21.793], [1.128, 7.544, 25.45], [9.848, 7.936, 21.444], [1.128, 4.742, 25.508], [0.92, 5.242, 19.958], [6.688, 10.127, 15.252], [2.04, 8.589, 17.676], [6.378, 5.066, 23.687], [8.131, 7.55, 25.446], [6.373, 2.345, 23.508], [2.88, 5.063, 23.694], [2.842, 7.505, 21.348], [8.129, 6.183, 23.973], [9.941, 10.419, 15.664], [4.63, 4.747, 25.509], [8.326, 6.49, 21.845], [2.878, 8.841, 25.083], [1.602, 0.623, 17.436], [8.133, 0.077, 19.509], [1.124, 2.299, 25.465], [4.503, 6.388, 21.823], [6.408, 6.274, 19.463], [9.879, 6.77, 19.752], [6.38, 7.596, 23.494], [1.157, 8.777, 20.877], [2.961, 0.965, 19.689], [5.453, 7.156, 17.141], [6.791, 4.137, 20.717], [8.162, 1.544, 21.757], [4.632, 7.549, 25.446], [0.783, 5.333, 17.936], [4.863, 10.406, 19.637], [2.878, 10.317, 23.699], [2.118, 9.299, 14.411], [4.661, 0.972, 21.779], [4.629, 6.182, 23.973], [1.643, 9.856, 19.139], [9.842, 4.284, 16.616], [3.608, 8.896, 20.113], [10.116, 7.69, 17.402], [4.621, 0.089, 17.665], [2.977, 2.665, 17.271], [4.35, 8.759, 15.711], [0.661, 2.869, 16.81], [6.457, 9.286, 19.084], [7.968, 0.362, 17.534], [9.746, 7.702, 14.406], [2.477, 6.544, 15.033], [8.414, 5.254, 17.916], [6.408, 1.295, 19.772], [6.391, 5.54, 17.441], [0.55, 8.906, 12.614], [8.699, 2.698, 16.548], [8.48, 9.347, 14.939], [1.547, 3.39, 20.488], [4.772, 4.538, 18.229], [1.925, 4.878, 13.45], [7.926, 8.161, 16.529], [9.941, 5.104, 14.677], [10.158, 9.825, 18.657], [6.551, 1.898, 15.947], [3.099, 6.464, 17.252], [3.715, 1.164, 15.269], [6.132, 9.085, 16.961], [2.797, 9.975, 16.073], [3.669, 7.757, 14.016], [3.53, 3.615, 14.759]]}, "structure_after_r2SCAN": {"cell_angstrom": [10.5, 10.5, 31.0], "elements": "O O Si O Si O Si O O O O Si O Si O O Si O O O O O O Si O O O O Si O O O Si Si Si O O Si O O Si O Si O O Si Si O O Si O Si Si O Si Si O O O O O O O O O O O Si O O Si Si Hf O O Hf O Hf Hf O O O O O O Hf O Hf O O O O O Hf Hf O Hf Hf O O Hf Hf O O Hf Hf Hf O O Hf O Hf O O O O O O Hf Hf O O O Hf O Hf O O O O O O O O O O O O Hf O O O Hf Hf Zr O Sr O Sr O O O O O O O O Zr Sr O Zr O O Sr O O O Sr Sr O Zr Zr Zr O", "tags": "111000110001001010101111110011110111101001001100010100001011100110110101222222112212222211212222122111211211212111222212121211211121111121121121111111111111111111111111111111", "positions_angstrom": [[6.436, 2.817, 10.674], [2.803, 5.421, 10.612], [8.69, 6.071, 10.628], [10.055, 2.446, 9.279], [4.059, 4.326, 6.329], [10.076, 6.903, 8.12], [2.512, 6.971, 10.795], [7.74, 1.737, 12.648], [9.13, 8.247, 6.242], [6.52, 6.773, 8.084], [8.006, 0.011, 6.174], [4.529, 9.1, 10.868], [5.602, 4.932, 6.263], [1.937, 6.441, 6.021], [1.085, 7.418, 10.092], [5.473, 0.71, 6.911], [6.231, 5.277, 14.028], [7.048, 4.171, 8.315], [7.541, 6.268, 14.033], [9.766, 10.467, 8.027], [8.858, 0.447, 10.5], [5.908, 8.392, 10.407], [4.32, 0.117, 10.275], [3.265, 1.269, 9.807], [4.929, 4.797, 9.776], [9.36, 6.403, 12.119], [3.003, 5.303, 5.483], [2.064, 6.485, 7.646], [8.844, 0.677, 12.089], [6.572, 4.034, 13.049], [3.573, 2.797, 10.212], [4.985, 6.201, 13.677], [3.913, 1.186, 6.755], [9.12, 6.34, 13.745], [6.401, 4.24, 9.835], [4.355, 9.039, 12.442], [2.239, 7.164, 12.364], [9.46, 9.825, 6.537], [7.328, 5.226, 10.746], [7.665, 1.368, 8.368], [1.809, 9.397, 6.278], [8.22, 7.462, 9.898], [6.841, 5.403, 7.26], [6.835, 9.361, 8.287], [8.649, 9.766, 12.812], [0.285, 3.762, 9.882], [6.793, 7.977, 9.142], [0.389, 10.054, 5.753], [3.007, 0.001, 6.046], [3.715, 2.22, 13.878], [3.948, 2.685, 6.036], [3.315, 4.286, 9.43], [1.074, 7.456, 8.481], [0.328, 6.162, 5.716], [9.141, 1.09, 9.043], [9.542, 6.713, 6.594], [2.35, 2.01, 12.979], [3.537, 4.511, 7.809], [5.076, 1.968, 12.967], [1.625, 3.972, 9.089], [9.791, 5.036, 9.998], [3.166, 1.264, 8.201], [1.465, 8.93, 7.841], [0.7, 3.32, 11.452], [3.462, 8.089, 10.148], [2.218, 7.992, 5.516], [10.432, 1.041, 12.442], [6.405, 2.637, 12.274], [8.254, 5.712, 6.48], [1.836, 0.927, 10.612], [6.946, 0.243, 7.417], [1.23, 1.824, 11.831], [9.944, 9.0, 24.833], [2.941, 2.502, 23.264], [8.19, 4.906, 25.26], [8.193, 1.092, 23.745], [9.939, 2.505, 23.261], [4.692, 1.092, 23.748], [6.327, 2.494, 21.183], [6.266, 4.575, 15.515], [2.941, 7.75, 23.248], [1.192, 10.144, 25.265], [9.63, 1.763, 19.182], [8.196, 10.149, 25.266], [9.943, 5.223, 23.445], [6.443, 9.001, 24.837], [6.441, 10.477, 23.456], [1.194, 6.338, 23.728], [1.13, 1.311, 21.615], [2.933, 6.146, 19.637], [4.689, 10.148, 25.27], [8.686, 9.459, 20.774], [9.948, 7.751, 23.245], [2.943, 3.756, 24.846], [6.442, 3.759, 24.841], [8.19, 2.463, 25.217], [2.906, 2.233, 21.105], [9.941, 3.757, 24.843], [9.944, 10.477, 23.449], [4.451, 3.56, 20.912], [4.948, 5.301, 20.046], [10.016, 1.205, 17.02], [4.694, 2.461, 25.221], [9.73, 4.353, 20.419], [8.236, 5.673, 19.904], [1.192, 1.091, 23.743], [10.049, 2.461, 20.984], [1.175, 6.464, 21.566], [1.192, 7.702, 25.204], [9.895, 8.059, 21.202], [1.193, 4.9, 25.261], [0.969, 5.351, 19.747], [6.643, 10.152, 15.106], [2.053, 8.684, 17.528], [6.442, 5.224, 23.44], [8.195, 7.708, 25.199], [6.438, 2.503, 23.261], [2.944, 5.221, 23.447], [2.891, 7.628, 21.115], [8.193, 6.341, 23.726], [9.976, 10.476, 15.453], [4.694, 4.905, 25.262], [8.388, 6.62, 21.607], [2.942, 8.999, 24.836], [1.617, 0.723, 17.254], [8.177, 0.164, 19.278], [1.188, 2.458, 25.218], [4.565, 6.539, 21.594], [6.463, 6.387, 19.255], [9.945, 6.884, 19.515], [6.444, 7.754, 23.247], [1.205, 8.906, 20.683], [3.011, 1.099, 19.459], [5.469, 7.192, 16.939], [6.854, 4.261, 20.5], [8.224, 1.655, 21.518], [4.696, 7.707, 25.199], [0.838, 5.373, 17.738], [4.906, 10.526, 19.446], [2.942, 10.475, 23.452], [2.075, 9.309, 14.296], [4.722, 1.093, 21.535], [4.693, 6.34, 23.726], [1.664, 9.983, 18.951], [9.876, 4.341, 16.43], [3.644, 9.023, 19.898], [10.188, 7.756, 17.156], [4.637, 0.157, 17.483], [2.995, 2.785, 17.079], [4.305, 8.778, 15.59], [0.698, 2.924, 16.501], [6.485, 9.389, 18.909], [8.009, 0.42, 17.298], [9.707, 7.724, 14.342], [2.443, 6.54, 14.936], [8.465, 5.338, 17.722], [6.466, 1.426, 19.515], [6.438, 5.606, 17.254], [0.508, 8.882, 12.505], [8.703, 2.779, 16.401], [8.454, 9.401, 14.848], [1.606, 3.5, 20.231], [4.808, 4.624, 18.065], [1.897, 4.87, 13.344], [7.914, 8.207, 16.415], [9.928, 5.129, 14.506], [10.175, 9.916, 18.447], [6.549, 1.948, 15.797], [3.136, 6.558, 17.12], [3.751, 1.202, 15.141], [6.098, 9.129, 16.805], [2.79, 10.046, 15.912], [3.635, 7.759, 13.919], [3.584, 3.644, 14.577]]}, "run_times": ["melt and quench of 2 cells with the learned potential PET-MAD, 64 runs (174 atoms): 2,868 to 5,263 s each on 4 vCPUs (AMD EPYC, Intel Xeon).", "r²SCAN relaxation, 127 runs (174 atoms): 126 to 1,047 s each on 16 vCPUs (AMD EPYC, Intel Xeon).", "HSE06 single point, 4 runs (174 atoms): 421 to 773 s each on 16 vCPUs (AMD EPYC)."]}